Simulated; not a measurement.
{"formula": "K3SmAs2S8", "space_group": "C2/c", "property": "the gap in a hybrid made for molecules, with unscreened exchange at long range", "method": {"name": "a long-range corrected hybrid, starting from the crystal as relaxed in r²SCAN+rVV10", "program": "dft", "settings": {"hybrid": "CAM-B3LYP"}, "run_in": "CAM-B3LYP", "as_run": ["The DFT code calculated the crystal as relaxed in r²SCAN+rVV10, with no atom moved, in CAM-B3LYP, which has 19% exact exchange at short range and 65% at long range, with parameters fitted to molecules."], "in_general": "CAM-B3LYP (Yanai et al., 2004) and LC-ωPBE (Vydrov and Scuseria, 2006) lack a crystal's screening. Spin–orbit coupling and zero-point motion are left out. Allowing for those, in our tests CAM-B3LYP's gaps were 1 to 3 eV too wide in semiconductors and main-group oxides, and LC-ωPBE's 4 to 5, reaching 5 and 7 with partly filled d shells. CAM-B3LYP was within about 1 eV in alkali halides and alkaline-earth fluorides. The DFT code gives the levels and the moments. Our own scripts find the band edges, taking levels between the k-mesh's points from a like hybrid of shorter range.", "caveats": ["The 4f electrons of Sm are held in the core, so these bands lack their levels, some of which may really lie inside a gap.", "Our PAW files hold the 4f electrons of Sm in the core, as those of a trivalent ion, so its 4f moments and levels are left out unless a method treats that shell by name."]}, "notes": ["The DFT code calculated the crystal as relaxed in r²SCAN+rVV10, with no atom moved, in CAM-B3LYP, which has 19% exact exchange at short range and 65% at long range, with parameters fitted to molecules.", "The 4f electrons of Sm are held in the core, so these bands lack their levels, some of which may really lie inside a gap."], "structure": {"cell": {"a": 10.365, "b": 18.595, "c": 8.753, "beta": 116.46}, "sites": [["K", "4a", 0, 0, 0], ["K", "4e", 0, 0.2362, 0.25], ["K", "4e", 0, 0.4957, 0.25], ["Sm", "4e", 0, 0.7435, 0.25], ["As", "8f", 0.219, 0.3785, 0.1047], ["S", "8f", 0.0118, 0.3576, 0.5161], ["S", "8f", 0.1833, 0.1755, 0.6488], ["S", "8f", 0.2005, 0.1714, 0.0618], ["S", "8f", 0.2456, 0.0085, 0.872]], "relaxed_in": "r²SCAN+rVV10", "starting_structure": "a measured one from the Crystallography Open Database"}, "values": {"band_gap_by_CAM-B3LYP_in_eV": 5.57}, "notes_on_the_results": {"notes": ["Band gap (CAM-B3LYP): 5.57 eV, indirect, from the zone-boundary point k = (0, 1, 0) to Γ. The least direct gap is 5.74 eV, at the zone-boundary point k = (0, 1, 0). r²SCAN+rVV10's own gap is 2.00 eV, and its least direct gap is 2.13 eV. Here k is in the reciprocal axes of the conventional cell."]}, "run_times": {"this_calculation": ["CAM-B3LYP single point (28 atoms, 12 k-points): 76 s on 32 vCPUs (AMD EPYC).", "The DFT code, double-range-separated hybrid single point with band energies (28 atoms, 12 k-points, bands at 3 k-points): 92 s on 32 vCPUs (AMD EPYC).", "Together these used 90 vCPU-minutes."]}}